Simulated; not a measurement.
{"formula": "TmNiGe2", "space_group": "Cmcm", "property": "electric field gradients and quadrupole couplings", "method": {"name": "r²SCAN", "program": "our DFT code", "known_error": "In our tests on 74 crystals, 83 quadrupole couplings of various elements lay typically 10% from the measured ones, and within 25% four times in five, though small ones can be far off."}, "notes": ["The gradients are for atoms at rest. Vzz is the tensor's principal value of largest size. A coupling is the size of eQVzz/h, for the isotope's tabulated quadrupole moment Q (Stone, IAEA, INDC(NDS)-0833, 2021). A site's number counts its element's sites in the structure's order.", "The gradient at Ni is less sure than the known error says. In our repeats of gradients over 0.3 × 10²¹ V/m² that passed our other checks, our DFT code's and VASP's sizes differed by over a quarter at 17 of 48 sites of Ni and 12 of 44 of Ir, against 4% of all others.", "In our tests on five metals of lanthanides with 4f in the core, each relaxed in both codes, our DFT code's and VASP's gradients at atoms other than the lanthanide and Pt differed by up to a quarter, and small ones and their asymmetries by more.", "Any hyperfine field from the 4f moments of Tm is left out.", "The remaining notes are on the crystal's structure and ground state.", "A real form can lie above another if it is made at high pressure or temperature. DFT can also misrank two forms, as r²SCAN puts rutile above anatase, and hcp Co above bcc.", "Tm is calculated as trivalent, with its 4f electrons held in the core, so their moment and levels are left out. Its PAW file is pslibrary's, regenerated with an added f projector that was set by agreement with VASP."], "caution": "Some of these results are doubtful; see the notes after them.", "values": {"sites": {"Tm": {"Vzz_1e21_V_per_m2": null}, "Ni": {"Vzz_1e21_V_per_m2": -1.3, "asymmetry": 0.39, "isotope": "61Ni", "quadrupole_coupling_size_MHz": 5.08, "highest_NQR_line_MHz": 2.6}, "Ge1": {"Vzz_1e21_V_per_m2": 7.86, "asymmetry": 0.47, "Vzz_axis": "along c", "isotope": "73Ge", "quadrupole_coupling_size_MHz": 37.3, "highest_NQR_line_MHz": 6.1}, "Ge2": {"Vzz_1e21_V_per_m2": -9.71, "asymmetry": 0.08, "Vzz_axis": "along b", "isotope": "73Ge", "quadrupole_coupling_size_MHz": 46.0, "highest_NQR_line_MHz": 7.67}}}, "structure": {"cell": {"a": 3.995, "b": 16.76, "c": 4.079}, "sites": [["Tm", "4c", 0, 0.108, 0.25], ["Ni", "4c", 0, 0.3237, 0.25], ["Ge", "4c", 0, 0.4589, 0.25], ["Ge", "4c", 0, 0.7485, 0.25]], "relaxed_in": "r²SCAN", "starting_structure": "a calculated one from the Materials Project"}, "ground_state": {"method": "r²SCAN", "program": "our DFT code", "energy_above_hull_meV_per_atom": 14, "magnetic_order_without_4f_moments": "none"}, "notes_on_the_results": {"notes": ["In 10²¹ V/m², Vzz comes out as +7.8 (asymmetry 0.13) at Tm. That isn't given as a value, since the 4f electrons are frozen as a round shell, which leaves out their own gradient.", "By Löwdin's projections, Ge1's p orbital along the axis of Vzz holds 0.89 electrons, and the two across it 1.08 each on average; Ge2's p orbital along the axis of Vzz holds 1.17 electrons, and the two across it 0.93 each on average. These counts move charge from anions to cations, so they compare only between sites with like neighbours, and to about 0.03 electron. In our tests such counts followed large changes of a gradient, but not always those of about 10%.", "At Ni, a coarser mesh of k-points may change the gradient by up to a quarter, or by 0.04 × 10²¹ V/m² where it is small.", "The remaining notes are on the crystal's structure and ground state.", "The crystal lies 14 meV per atom above another structure of this formula, one from the Materials Project in space group Immm."]}, "run_times": {"this_property": ["Our DFT code, r²SCAN single point with electric field gradients, 2 runs (8 atoms): 18 s (1,440 k-points) and 30 s (2,940 k-points) on 16 vCPUs (AMD EPYC).", "Our DFT code, r²SCAN single point (8 atoms, 630 k-points): 42 s on 4 vCPUs (AMD EPYC).", "Together these used 16 vCPU-minutes."]}}